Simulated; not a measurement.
{"material": "amorphous Ge₂₈Sn₆Se₆₆", "family": "infrared chalcogenide glasses", "design": {"base": "Se", "second": "Sn", "second_percent": 6, "third": "Ge", "third_percent": 28, "fourth": null, "fourth_percent": 0}, "nominal_atomic_percent": {"Ge": 28.0, "Se": 66.0, "Sn": 6.0}, "method": "One cell of this glass, which learned potentials quenched from the melt and DFT then relaxed. One cell's values scatter about the glass's. The melts were cooled under a load, which was chosen to bring six trial glasses near their measured densities. So fast a quench leaves more disorder than a real glass has, and the composition may really crystallise or unmix. VASP then calculated the cells in r²SCAN+rVV10 at one k-point, without spin. A cell counts as relaxed if no force is over 0.15 eV/Å. A learned potential proposes how the ions follow a strain or a field, and directions in which it slides are pinned. That can leave one cell's modulus a fifth too high. The moduli are Voigt's averages, an upper bound. Neighbours are counted within 0.4 Å of the sum of their covalent radii but not across four-membered rings, and their means are over the atoms. The mean bond length averages each kind of bond's median. The formation energy is from the elements' crystals and molecules, whose runs had their own cutoff and k-meshes, with no correction. The electrons' responses are plain r²SCAN's. The spectrum is of independent electrons on a finer mesh, with the empty bands raised by HSE06's shift. Tauc's line is fitted where α is 100,000 to 400,000 per cm. The index is at 1550 nm, from that spectrum alone. The index leaves out the defects' absorption, below the Tauc gap or under 0.25 eV in r²SCAN. A nearly gapless cell's index can be a fifth from the others'.", "check_against_measurements": {"summary": "Against measurements on chalcogenide films and glasses, this method's mean error, and its root-mean-square error in a change, were: density 3% low and 4% (32 cases, and 1 with no value); Young's modulus 14% low and 20% (32 cases); index 7% high and 11% (18 cases); dielectric constant κ 4% high and 24% (8 cases, and 2 with no value); Tauc gap 22% low and 29% (27 cases). Over amorphous materials of all sorts, they were 1% high and 2% for 50 bond lengths, and 1% high and 13% for 53 coordination numbers. Between like materials the Tauc gap did no better than predicting no change. There were too few cases to judge dielectric constant κ. No formation energy or thermal conductivity was compared.", "properties": {"density": {"bar": "met", "least_change_taken_as_resolved": "10%"}, "Young's modulus": {"bar": "missed, with an error in a change of 20%, against a bar of 13% and 44% for predicting no change", "least_change_taken_as_resolved": "22%"}, "refractive index": {"bar": "missed, with an error in a change of 11%, against a bar of 3.5% and 22% for predicting no change", "least_change_taken_as_resolved": "13%"}, "mean bond length": {"bar": "missed, with an error in a change of 2.7% among films, against a bar of 2% and 22% for predicting no change", "least_change_taken_as_resolved": "4%"}, "mean coordination number": {"bar": "missed, with an error in a change of 13% (15% among films), against a bar of 10% and 69% for predicting no change", "least_change_taken_as_resolved": "17%"}}, "failed": {"Tauc gap, between like materials": "an error in a change of 29%, against a bar of 9% and 24% for predicting no change"}}, "atoms_in_the_cell": {"Ge": 28, "Se": 66, "Sn": 6}, "density_g_per_cm3": 4.411, "youngs_modulus_gpa": 18.254, "mean_coordination": 2.66, "mean_bond_length_angstrom": 2.411, "formation_energy_ev_per_atom": -0.23, "static_dielectric_constant": 9.463, "refractive_index": 2.558, "tauc_gap_ev": 1.492, "bulk_modulus_gpa": 14.205, "shear_modulus_gpa": 7.098, "electronic_dielectric_constant": 6.416, "hse06_gap_between_levels_at_gamma_ev": 1.599, "failures": [], "structure_from_the_learned_potential": {"cubic_cell_side_angstrom": 14.356, "positions_angstrom": {"Ge": [[1.259, 2.376, 7.157], [7.808, 1.68, 7.399], [11.089, 6.82, 11.922], [0.888, 5.391, 5.203], [8.511, 8.938, 10.582], [7.32, 13.898, 14.191], [11.941, 7.251, 5.569], [10.403, 1.114, 10.828], [5.798, 8.62, 12.724], [7.587, 5.616, 11.46], [1.407, 4.892, 8.698], [2.383, 13.566, 5.881], [11.67, 12.884, 9.376], [13.297, 8.292, 1.474], [5.432, 13.4, 7.682], [8.156, 11.238, 2.166], [2.837, 2.343, 13.937], [0.894, 11.212, 13.641], [10.473, 0.458, 6.451], [3.85, 7.147, 3.844], [0.201, 12.495, 2.947], [11.613, 10.477, 3.187], [12.05, 1.294, 3.039], [5.658, 8.681, 1.936], [7.464, 4.498, 5.121], [11.094, 8.232, 8.367], [9.08, 3.249, 2.804], [3.414, 10.707, 8.023]], "Se": [[9.809, 4.803, 11.683], [9.923, 8.756, 12.494], [6.431, 11.531, 6.557], [8.763, 12.038, 14.354], [12.781, 13.672, 1.795], [4.638, 6.305, 5.928], [11.959, 10.275, 0.864], [2.408, 0.291, 0.6], [6.823, 10.329, 11.413], [10.897, 12.628, 7.125], [9.802, 4.135, 4.897], [4.976, 3.178, 0.092], [8.567, 1.505, 13.603], [1.545, 6.74, 3.389], [2.388, 11.214, 5.935], [0.786, 0.07, 7.415], [9.516, 4.731, 1.003], [8.016, 8.877, 2.161], [12.91, 5.184, 5.0], [9.627, 10.035, 8.827], [13.875, 3.539, 8.295], [7.014, 6.701, 13.5], [12.452, 7.161, 10.019], [5.689, 13.951, 12.431], [1.613, 6.62, 7.085], [1.543, 4.29, 0.19], [2.228, 2.042, 11.636], [1.718, 9.397, 8.986], [4.885, 9.936, 0.101], [2.848, 11.702, 12.334], [6.747, 3.362, 3.152], [13.317, 11.251, 9.539], [9.771, 11.764, 3.865], [1.738, 14.153, 3.692], [13.568, 12.694, 12.947], [12.643, 6.556, 13.858], [4.423, 0.423, 6.015], [0.332, 9.03, 12.891], [13.453, 11.161, 4.566], [12.718, 0.63, 9.771], [12.424, 1.344, 5.347], [13.35, 3.081, 2.097], [6.875, 6.786, 5.34], [4.091, 7.447, 11.618], [4.385, 9.468, 3.758], [7.575, 7.005, 9.553], [12.496, 3.272, 12.227], [6.352, 3.741, 10.621], [1.502, 3.104, 4.88], [9.863, 13.09, 10.87], [6.792, 0.374, 9.073], [3.1, 3.265, 8.368], [3.853, 12.661, 9.275], [10.029, 6.726, 6.865], [6.362, 0.023, 1.974], [9.838, 1.047, 2.31], [11.338, 8.073, 3.355], [5.536, 9.698, 7.726], [1.467, 10.996, 1.58], [8.325, 0.517, 5.407], [6.509, 3.602, 7.099], [10.037, 2.072, 8.212], [1.222, 5.988, 10.77], [12.861, 8.953, 6.932], [6.127, 12.234, 2.906], [5.036, 6.405, 1.924]], "Sn": [[11.882, 4.16, 0.256], [0.54, 13.227, 10.518], [14.237, 0.736, 14.156], [6.302, 2.093, 12.583], [2.424, 9.33, 11.434], [0.636, 3.958, 12.205]]}}, "structure_relaxed_by_dft": {"cubic_cell_side_angstrom": 14.416, "positions_angstrom": {"Ge": [[1.31, 2.429, 7.046], [7.872, 1.62, 7.487], [11.203, 6.715, 12.063], [0.917, 5.383, 5.041], [8.687, 8.979, 10.721], [7.206, 14.11, 14.286], [12.001, 7.186, 5.622], [10.721, 1.121, 10.901], [5.91, 8.742, 12.786], [7.648, 5.695, 11.642], [1.44, 4.981, 8.577], [2.41, 13.609, 5.873], [11.797, 12.898, 9.335], [12.968, 7.847, 1.603], [5.442, 13.414, 7.726], [8.211, 11.437, 2.177], [2.752, 2.336, 13.968], [0.765, 11.241, 13.673], [10.55, 0.424, 6.486], [3.959, 7.163, 3.854], [0.126, 12.591, 2.916], [11.685, 10.45, 3.179], [12.094, 1.368, 3.043], [5.703, 8.814, 1.93], [7.52, 4.496, 5.369], [11.247, 8.154, 8.498], [9.059, 3.502, 2.912], [3.372, 10.734, 8.1]], "Se": [[9.819, 4.739, 11.77], [10.105, 8.72, 12.605], [6.353, 11.517, 6.566], [8.722, 12.306, 0.022], [12.731, 13.722, 1.787], [4.679, 6.331, 5.983], [12.019, 10.042, 0.876], [2.024, 0.306, 0.462], [7.068, 10.448, 11.575], [10.769, 12.622, 7.189], [9.85, 4.109, 5.099], [4.886, 2.979, 0.382], [8.47, 1.665, 13.674], [1.685, 6.723, 3.26], [2.365, 11.255, 6.009], [0.889, 0.122, 7.438], [9.566, 5.19, 1.434], [8.053, 9.073, 2.156], [12.996, 5.242, 4.667], [9.787, 9.99, 8.898], [13.969, 3.62, 8.129], [7.161, 6.886, 13.65], [12.573, 7.074, 10.145], [5.604, 14.168, 12.47], [1.591, 6.668, 6.907], [1.396, 4.258, 14.396], [2.602, 2.115, 11.589], [1.717, 9.376, 9.072], [4.856, 10.007, 0.075], [2.752, 11.767, 12.377], [6.728, 3.361, 3.449], [13.531, 11.348, 9.442], [9.93, 11.914, 3.778], [1.79, 14.146, 3.652], [13.471, 12.69, 12.99], [12.586, 6.223, 13.965], [4.497, 0.353, 5.997], [0.394, 8.967, 13.005], [13.527, 11.179, 4.55], [12.831, 0.627, 9.618], [12.515, 1.216, 5.361], [13.401, 2.991, 1.998], [6.964, 6.792, 5.61], [4.278, 7.637, 11.494], [4.406, 9.519, 3.764], [7.723, 7.055, 9.701], [12.798, 3.418, 11.671], [6.139, 4.003, 10.873], [1.586, 3.101, 4.761], [10.135, 13.147, 11.009], [6.863, 0.259, 9.132], [3.128, 3.334, 8.294], [3.829, 12.722, 9.313], [10.214, 6.562, 7.053], [6.169, 0.093, 1.99], [9.841, 1.281, 2.316], [11.1, 8.113, 3.544], [5.518, 9.737, 7.84], [1.417, 11.146, 1.527], [8.412, 0.553, 5.437], [6.554, 3.545, 7.315], [10.115, 2.014, 8.28], [1.502, 6.052, 10.65], [12.931, 8.912, 6.973], [6.199, 12.38, 3.002], [5.266, 6.493, 1.98]], "Sn": [[11.334, 3.656, 0.015], [0.513, 13.335, 10.694], [13.916, 0.916, 14.203], [6.17, 2.253, 12.726], [2.43, 9.368, 11.527], [0.777, 3.936, 11.94]]}}, "run_times": ["melt and quench on a learned NEP in LAMMPS, and an anneal on PET-MAD-S 1.6, 6 runs (100 atoms): 1,309 to 1,763 s each on 4 vCPUs (AMD EPYC).", "r²SCAN+rVV10 relaxation in VASP, 6 runs (100 atoms): 742 to 2,562 s each on 16 vCPUs (AMD EPYC, Intel Xeon).", "r²SCAN response to a field in VASP, 4 runs (100 atoms): 1,327 to 2,559 s each on 16 vCPUs (AMD EPYC).", "r²SCAN+rVV10 force constants in VASP, 4 runs (100 atoms): 474 to 680 s each on 16 vCPUs (AMD EPYC).", "r²SCAN+rVV10 elastic constants in VASP, 5 runs (100 atoms): 827 to 1,641 s each on 16 vCPUs (AMD EPYC, Intel Xeon).", "HSE06 levels in VASP, 4 runs (100 atoms): 163 to 297 s each on 16 vCPUs (AMD EPYC).", "r²SCAN optical spectrum in VASP, 4 runs (100 atoms): 445 to 762 s each on 16 vCPUs (AMD EPYC).", "r²SCAN+rVV10 elastic constants in VASP, with no result: 1,107 s on 16 vCPUs (AMD EPYC)."]}